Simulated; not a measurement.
{"formula": "ZnInAlTeSe3", "space_group": "P1", "property": "piezoelectric response", "method": {"name": "r²SCAN+rVV10, from the Berry phases and stresses of strained cells, the Born charges and the vibrations at Γ, at 0 K, with the response to a field in r²SCAN", "program": "dft", "known_error": "In our tests of r²SCAN on three crystals like wurtzite, d₃₃ was 2 to 20% from the measured one, and a soft crystal's coefficients, or those whose electrons' and atoms' parts largely cancel, can be much further off."}, "notes": ["The coefficients are the independent ones of one domain, in Voigt's notation, with x along a and y in the plane of a and b. e is for a held strain, and d for a free crystal. Both change sign in the inverted crystal.", "The values leave out spin–orbit coupling.", "The remaining notes are on the crystal's structure and ground state.", "The gap in r²SCAN+rVV10 is typically 20 to 30% too narrow, by our tests."], "values": {"largest_longitudinal_e_C_per_m2": 0.23, "largest_longitudinal_d_pC_per_N": 3.5, "largest_shear_d_pC_per_N": 6.0, "size_of_hydrostatic_d_pC_per_N": 0.3, "largest_longitudinal_g_mV_m_per_N": 39.5, "largest_thickness_coupling_k2_percent": 0.7, "largest_shear_thickness_coupling_k2_percent": 1.0, "largest_clamped_film_e31f_C_per_m2": 0.16, "largest_harvesting_figure_GPa": 0.28, "e_C_per_m2": {"e11": -0.04, "e12": -0.03, "e13": -0.01, "e14": 0.13, "e15": 0.04, "e16": -0.01, "e21": -0.02, "e22": -0.02, "e23": 0.01, "e24": 0.02, "e25": 0.13, "e26": -0.02, "e31": 0.01, "e32": 0.01, "e33": 0.02, "e34": -0.01, "e35": -0.02, "e36": 0.16}, "d_pC_per_N": {"d11": -1.3, "d12": 0.2, "d13": 0.8, "d14": 4.7, "d15": 1.3, "d16": -0.2, "d21": -0.1, "d22": -0.6, "d23": 1.0, "d24": 0.7, "d25": 4.7, "d26": -0.6, "d31": -0.4, "d32": 0.0, "d33": 0.3, "d34": -0.3, "d35": -0.8, "d36": 4.4}}, "structure": {"cell": {"a": 5.679, "b": 5.689, "c": 7, "alpha": 112.79, "beta": 113.14, "gamma": 90.7}, "sites": [["Zn", "1a", 0, 0, 0], ["In", "1a", 0.2275, 0.7398, 0.4872], ["Al", "1a", 0.4854, 0.516, 0.0021], ["Te", "1a", 0.6385, 0.1592, 0.73], ["Se", "1a", 0.1011, 0.6071, 0.7556], ["Se", "1a", 0.3877, 0.3604, 0.2429], ["Se", "1a", 0.8361, 0.891, 0.2421]], "relaxed_in": "r²SCAN+rVV10", "starting_structure": "a calculated one from the Open Quantum Materials Database"}, "ground_state": {"method": "r²SCAN+rVV10", "program": "dft", "energy_above_hull_meV_per_atom": 33, "magnetic_order": "none"}, "notes_on_the_results": {"notes": ["Elastic constants, with the atoms free and no field: C₁₁ = 60.0, C₁₂ = 36.4, C₁₃ = 30.2, C₂₂ = 58.2, C₂₃ = 29.9, C₃₃ = 58.7, C₄₄ = 29.0, C₅₅ = 28.7 and C₆₆ = 35.9 GPa, among others.", "The longitudinal e is largest in size along (x, y, z) = (−0.62, −0.56, 0.55), at +0.23 C/m². Of that, −0.56 comes from the electrons with the atoms held, and +0.79 from the atoms' shifts.", "A plate's most nearly longitudinal thickness vibration has a coupling k² of up to 0.7%, with the plate's normal along (x, y, z) = (−0.62, −0.54, 0.57). Along it, the static permittivity with the cell held is 9.8, and the stiffness against stretching is 91 GPa. A shear thickness vibration's k² is up to 1.0%, with the normal along (x, y, z) = (0.73, 0.67, 0.08). Its motion is along (x, y, z) = (−0.02, −0.06, 1.00), with an e of 0.16 C/m² in size and a stiffness at zero field of 27.4 GPa. The static permittivity along that normal is 9.8.", "In a film that its substrate holds in the plane, the transverse coefficient e₃₁,f, which is the charge on its faces for a stretch in the plane, is up to 0.16 C/m² in size, with the film's normal along (x, y, z) = (−0.03, 0.00, 1.00). With that normal, e₃₁,f is +0.16 C/m² for a stretch along (x, y, z) = (0.71, 0.71, 0.02), against −0.15 for one across that. Of the +0.16, −0.53 comes from the electrons with the atoms held, and +0.69 from the atoms' shifts. The harvesting figure e₃₁,f²/ε is up to 0.28 GPa, with the normal along (x, y, z) = (0.00, −0.04, 1.00), where the film's relative permittivity is 10.2.", "In size, the largest longitudinal d is 3.5 pC/N, along (x, y, z) = (−0.64, −0.57, 0.52). The largest voltage coefficient g of a plate with electrodes on its faces, which is d over the free crystal's permittivity, both along its normal, is 39.5 mV m/N, along (x, y, z) = (−0.64, −0.57, 0.52). The largest shear coefficient of any cut is 6.0 pC/N in size, with the field along (x, y, z) = (0.74, 0.66, 0.11), and the shear in a plane that contains the field. The hydrostatic coefficient, which is the polarisation that an equal pressure on all sides gives, is 0.3 pC/N in size."]}, "run_times": {"this_property": ["r²SCAN+rVV10 finite-difference Γ-point phonons with their ground state (7 atoms, 96 k-points): 3.0 min on 16 vCPUs (Intel Xeon).", "r²SCAN DFPT permittivity and Born charges with their ground state (7 atoms, 96 k-points, 294-point k-mesh for the density and further k-points of its own for the field's response): 2.1 min on 16 vCPUs (AMD EPYC).", "r²SCAN+rVV10 single point with Berry-phase polarisation, 13 runs (7 atoms, 180 k-points): 14 to 22 s each on 16 vCPUs, summing to 3.8 min.", "Together these used 2.3 vCPU-hours."]}}